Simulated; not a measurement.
{"what": "The least recoil energy that knocks HfF off a surface, as in sputtering and in the ion step of plasma atomic layer etching", "surface": "a rearranged form of amorphous HfO₂ with F, then modified (added HF: 2 in the cell, or 1.7 per nm²)", "kick": "It's given to the group HfF, led by its Hf, along the outward normal. All its atoms get the same velocity, whereas a real collision usually hits one. Of a recoil of the Hf alone, only 90% would be the motion of the group as a whole, so its threshold could be quite different.", "series": "Other records change the material, its ending, the modifier, its coverage, the kicked atoms or the angle.", "method": "Born–Oppenheimer molecular dynamics in plane-wave PAW DFT, with r²SCAN in VASP, a cutoff of 400 eV and no dipole correction. It has Γ alone, Gaussian smearing of 0.08 eV, whose free energy it follows, and the PAW files F, H, Hf_pv and O.", "search": "The kicked atoms are given one common velocity, and the rest start still, at 0 K. Velocity Verlet moves them on VASP's forces, with no thermostat and a time step that keeps each move under about 0.1 Å. As bonds stretch, the electrons are solved again from spin-polarised starts, and a lower state is taken. A trial near the threshold then goes back to about where that state became the lower. The energy that it still gains is added to the outward motion of the kicked atoms and their ligands. A trial ends once the leading atom has turned back, or has come clear, with whatever it carries, by 2.5 Å more than the covalent radii's sum and at least 4 Å, or by 0.8 Å less once it's over the whole slab and pulled by under 0.2 eV/Å. One that does neither in 1.6 ps or 700 steps, or that nears the slab's next image, counts as not leaving. One that is clear counts as leaving if it has energy to spare. That is its kinetic energy along the normal, less the binding that remains and the numerical drift of the total energy, of which a hot molecule, or one with atoms that weren't kicked, is charged only its rise's share. The binding comes from the slab and the fragment calculated apart, each neutral and as it stands. Kicks are tried until one that takes it off and one that doesn't lie within 6%. That assumes that a stronger kick never does less, which can fail where the atom runs into others or can take them with it. Where that seemed likely, a weaker kick was tried too.", "limits": "This is one site and one direction, and counts only the first flight. What leaves is taken to be neutral, and the electrons stay in their lowest state that was found. Their total spin is free to change, which a real flight may be too quick for, and would then cost more. There are no vibrations, which would spread the threshold, and no spin–orbit coupling, which would lower it for a heavy open-shell atom. It isn't the ion energy at which sputtering begins, since an ion passes on only part of its energy, and that has to be turned outwards.", "check_against_measurements": "Three thresholds in r²SCAN were checked against electron-beam damage. A threshold's largest part is the energy to free an atom, which was checked by 24 elements' cohesive energies, without zero-point or spin–orbit terms. In r²SCAN those are a mean of 0.36 eV (6%) off, and the differences between elements 0.51 eV (25%), of which 94% have the right sign. The three thresholds meet the marks that were set beforehand, and those differences miss theirs, of 20%. Neither check has a surface of this sort, so it's unchecked.", "slab": "Hf₂₈F₁₀H₈O₅₅, over 119 Å². The slab was cut from a glass that the learned potential PET-MAD-S 1.6 quenched from the melt, and that r²SCAN+rVV10 relaxed to zero stress. Its lower part is held, and carries three split water molecules. That potential placed the water, and annealed the slab, and r²SCAN+rVV10 then chose among several forms. The top's F atoms took the places of the hydroxyls from four split water molecules. This is one patch of 1.2 nm² of one glass, whose sites differ from each other and from other patches'. All that, and any count in its name, describes the surface as it was first made. A further search with nothing added, on learned potentials and then in DFT, found a rearranged form, which is the start here. Its energy against the first, in eV a cell, is -0.29 in r²SCAN+rVV10, -0.28 in RPBE and -0.23 in rev-vdW-DF2. Back bonds broken: 5 Hf–F and 4 Hf–O. New ones: 3 Hf–O and 4 Hf–F. A real surface needn't have this form. The modified layer is the lowest, in r²SCAN+rVV10 in our DFT code, of those that learned potentials proposed after 4,040 trial structures. A plasma leaves a layer that is less ordered, and often thicker. Its lattice is r²SCAN+rVV10's, from our DFT code. Its free atoms were relaxed in r²SCAN in VASP, to a largest force of 0.04 eV/Å.", "threshold_in_r²SCAN": {"eV": 11.7, "between_eV": [11.59, 12.23], "found": "where the spare energy vanishes, by interpolation", "the_Hf_leaves_just_above_it_as": "HfF₄"}, "the_kicked_atoms": {"about": "In r²SCAN, before the kick. Bonds are judged by distance, up to 1.25 times the covalent radii's sum, but none is counted between a compound's cations, and only one for an H on a non-metal. Bader's charges scatter by about 0.1 e between like atoms.", "kicked_mass_Da": 197.5, "depth_of_the_Hf_under_the_highest_atom_Å": 1.84, "bonds_to_the_rest_Å": {"Hf–F": [2.01, 2.07, 2.13, 2.16], "Hf–O": [1.95]}, "bonds_within_the_group_Å": {"Hf–F": [1.9]}, "Bader_charges_e": {"the_kicked_Hf": 2.71, "the_whole_group": 2.02, "mean_of_the_atoms_that_hold_it": {"F": -0.74, "O": -1.28}}, "the_slab's_gap_on_these_k_points_eV": 4.36}, "frozen_removal_energy": {"about": "The energy to take the kicked atoms far away with every atom frozen, theirs and the slab's, as single points on the r²SCAN structure. The slab and the free atoms are each neutral, and each the lowest that a few starting spins led to. The other methods start from r²SCAN's electronic states, and only rVV10 has long-range dispersion. Nothing relaxes, so it's more than a desorption energy.", "eV": {"r²SCAN": 20.3, "r²SCAN+rVV10": 20.59, "PBEsol": 19.67, "RPBE": 17.7, "HSE06": 20.8}, "the_methods": "agree that it costs energy", "spread_eV": 3.1, "spread_%_of_r²SCAN's": 15.3, "moments_in_r²SCAN_μB": {"free HfF": 1, "the slab that is left": 2.99}}, "trials_in_r²SCAN": [{"kick_eV": 11.59, "outcome": "HfF₄ comes clear, but would fall back", "after_fs": 403, "steps_calculated": 269, "highest_rise_of_the_group's_centre_Å": 4.53, "binding_that_remains_eV": 0.2, "spare_eV": -0.08, "drift_of_the_total_energy_%_of_the_kick": 8.2}, {"kick_eV": 12.23, "outcome": "HfF₄ leaves", "after_fs": 375, "steps_calculated": 250, "highest_rise_of_the_group's_centre_Å": 5.04, "binding_that_remains_eV": 0.14, "spare_eV": 0.53, "drift_of_the_total_energy_%_of_the_kick": 7.2}, {"kick_eV": 12.9, "outcome": "HfF₄ leaves", "after_fs": 295, "steps_calculated": 197, "highest_rise_of_the_group's_centre_Å": 4.8, "binding_that_remains_eV": 0.09, "spare_eV": 1.4, "drift_of_the_total_energy_%_of_the_kick": 6.2}, {"kick_eV": 17.23, "outcome": "HfF₄ leaves", "after_fs": 198, "steps_calculated": 132, "highest_rise_of_the_group's_centre_Å": 5.06, "kinetic_energy_along_the_normal_eV": 5.74, "binding_that_remains_eV": 0.01, "spare_eV": 5.42, "drift_of_the_total_energy_%_of_the_kick": 4.2}, {"kick_eV": 28.71, "outcome": "HfF₄ leaves", "after_fs": 117, "steps_calculated": 79, "highest_rise_of_the_group's_centre_Å": 4.43, "kinetic_energy_along_the_normal_eV": 17.85, "binding_that_remains_eV": 0.0, "spare_eV": 17.54}], "the_slowest_flight_that_left": {"about": "In r²SCAN, after the kick of 12.23 eV. The rise, the kinetic energy and the pull are along the normal, for the centre of mass of the kicked atoms with any ligands that hung on them, less any that have broken away. Their moment is that within the PAW spheres, which hold only part of it.", "columns": ["fs", "rise_Å", "kinetic_energy_eV", "the_cell's_potential_energy_eV", "pull_back_eV_per_Å", "moment_μB"], "rows": [[16.3, 0.54, 10.09, 1.77, 6.72, 0.0], [32.8, 1.01, 6.38, 3.97, 8.6, 0.0], [56.8, 1.5, 2.85, 4.65, 4.59, 0.0], [92.8, 2.01, 1.76, 5.05, -0.45, 0.0], [127.3, 2.52, 2.81, 6.63, -1.25, 0.0], [157.3, 3.02, 2.78, 5.84, 1.26, 0.0], [191.8, 3.51, 1.15, 7.42, 3.99, 0.0], [250.3, 4.0, 0.75, 8.2, 1.59, 0.0], [305.8, 4.5, 1.02, 8.47, 3.42, 0.0], [368.8, 5.01, 0.39, 8.36, 2.59, 0.0]], "hardest_pull_eV_per_Å": 8.6, "at_a_rise_of_Å": 1.01, "as_HfF₄_comes_clear": {"angle_from_the_normal_deg": 28, "kinetic_energy_of_its_sideways_motion_eV": 0.24, "kinetic_energy_of_its_rotation_and_vibration_eV": 0.76, "kinetic_energy_of_the_slab_eV": 2.99, "largest_move_of_an_atom_of_the_slab_Å": 3.17}}, "tests_of_the_method": {"The frozen removal energy in r²SCAN on a shifted 2×2 mesh": {"eV": 20.3, "difference_eV": 0.0, "difference_%": 0.0}}, "structure": {"about": "In Å, with atoms counted from 0.", "cell": [[11.045, 0.0, 0.0], [-0.301, 10.819, 0.0], [0.0, 0.0, 26.6]], "symbols": ["O", "O", "O", "Hf", "Hf", "O", "O", "O", "Hf", "O", "Hf", "Hf", "O", "O", "O", "O", "O", "Hf", "O", "Hf", "Hf", "O", "O", "O", "O", "O", "O", "Hf", "O", "O", "Hf", "O", "Hf", "Hf", "O", "Hf", "O", "O", "O", "Hf", "O", "H", "H", "O", "H", "H", "O", "H", "H", "O", "Hf", "O", "O", "O", "O", "O", "Hf", "Hf", "O", "O", "Hf", "O", "O", "Hf", "O", "O", "O", "O", "Hf", "O", "Hf", "O", "Hf", "O", "O", "O", "O", "Hf", "F", "Hf", "F", "Hf", "Hf", "O", "O", "F", "O", "Hf", "O", "O", "F", "O", "Hf", "F", "F", "F", "F", "H", "H", "F", "F"], "positions": [[4.261, 1.958, 4.916], [9.528, 8.735, 4.066], [10.165, 4.413, 4.75], [1.026, 4.792, 4.981], [-0.088, 9.996, 4.558], [4.146, 7.474, 2.655], [6.901, 8.256, 4.61], [1.971, 3.436, 3.627], [3.057, 7.979, 4.209], [5.046, 4.194, 6.951], [2.333, 1.742, 4.914], [5.618, 2.347, 6.356], [9.872, 0.572, 5.287], [7.57, 2.533, 5.751], [1.544, 9.102, 3.87], [0.983, 5.385, 6.872], [2.018, 6.307, 4.3], [8.725, 8.243, 5.782], [9.403, 6.454, 6.39], [8.717, 4.309, 6.109], [5.617, 9.168, 6.042], [10.53, 9.066, 6.431], [4.279, 2.08, 8.061], [5.564, 0.263, 6.567], [1.72, 0.124, 5.932], [3.958, 7.954, 6.117], [6.887, 7.56, 6.973], [8.797, 1.012, 6.78], [7.66, 9.826, 6.836], [9.74, 2.813, 7.216], [-0.152, 6.857, 7.828], [7.726, 4.499, 7.956], [0.732, 10.249, 7.7], [0.517, 3.438, 7.92], [1.548, 3.061, 6.13], [6.206, 5.764, 7.69], [1.466, 8.172, 7.661], [6.846, 1.814, 8.203], [5.192, 9.052, 8.168], [3.387, 7.977, 8.179], [6.962, 5.309, 5.578], [6.879, 6.044, 4.958], [6.892, 8.544, 3.691], [1.034, 0.885, 3.479], [0.503, 1.544, 3.021], [2.618, 3.776, 3.006], [4.565, 9.685, 4.312], [4.377, 10.627, 4.22], [3.936, 6.808, 2.0], [4.214, 6.15, 8.372], [4.052, 3.924, 8.84], [9.404, 8.115, 8.824], [9.927, 0.195, 8.263], [10.309, 5.043, 8.613], [5.822, 4.331, 9.636], [2.769, 10.162, 8.552], [5.175, 0.298, 8.649], [7.37, 8.743, 8.762], [0.952, 1.493, 8.346], [3.8, 2.76, 10.592], [7.466, 3.217, 9.528], [-0.069, 3.137, 10.232], [0.422, 6.84, 9.923], [4.64, 5.565, 12.745], [6.879, 6.848, 9.39], [0.42, 9.897, 9.703], [4.326, 0.264, 10.483], [6.657, 10.456, 9.588], [10.705, 1.066, 9.985], [8.328, 4.737, 10.735], [10.319, 5.123, 10.598], [8.731, 1.722, 10.338], [2.212, 10.11, 10.704], [2.059, 4.047, 9.18], [5.614, 1.551, 14.002], [7.9, 8.672, 10.952], [2.972, 8.101, 10.224], [10.164, 8.588, 10.754], [6.794, 5.611, 12.907], [7.521, 6.61, 11.238], [5.183, 3.634, 12.622], [7.906, 0.131, 11.336], [4.545, 1.538, 12.034], [1.507, 1.188, 11.011], [9.598, 10.472, 11.321], [6.052, -0.155, 12.249], [0.874, 5.005, 11.82], [1.92, 3.267, 11.109], [9.508, 6.806, 11.605], [3.328, 5.237, 11.343], [3.279, -0.019, 12.616], [0.958, 8.6, 11.836], [1.919, 6.851, 11.389], [3.158, 7.059, 13.061], [2.861, 2.577, 12.886], [5.511, 7.159, 11.746], [4.285, 5.228, 14.582], [6.551, 1.254, 13.866], [5.634, 2.407, 14.452], [6.374, 1.984, 11.047], [8.078, 0.99, 13.123]], "held_atoms": [0, 1, 2, 3, 4, 5, 6, 7, 8, 9, 10, 11, 12, 13, 14, 15, 16, 17, 18, 19, 20, 21, 22, 23, 24, 25, 26, 27, 28, 29, 30, 31, 32, 33, 34, 35, 36, 37, 38, 39, 40, 41, 42, 43, 44, 45, 46, 47, 48], "kicked_atoms": [63, 96], "direction_of_the_kick": [0, 0, 1], "moves_of_over_0.2_Å_by_the_end_of_the_trial_at_12.23_eV": {"O 59": [0.19, 0.33, 0.13], "Hf 63": [-1.0, 0.94, 5.19], "O 66": [0.0, 0.25, -0.01], "O 69": [0.29, -0.04, -0.12], "Hf 70": [0.36, 0.15, -0.06], "O 74": [-0.08, 1.76, -0.53], "O 75": [0.09, -0.19, -0.03], "O 76": [-0.02, 0.15, 0.22], "F 78": [-1.71, 1.19, 6.23], "Hf 79": [0.19, -0.26, -0.09], "F 80": [-0.26, 1.56, 4.48], "Hf 81": [0.12, 0.15, 0.11], "Hf 82": [0.14, 0.16, -0.03], "F 85": [-0.02, 0.36, 0.15], "O 86": [0.45, 0.08, -0.14], "O 88": [0.19, -0.08, 0.04], "O 89": [-0.26, 1.47, 1.78], "F 90": [0.05, 0.32, 0.09], "O 91": [-0.1, 0.5, 0.17], "Hf 92": [-0.02, 0.41, 0.5], "F 93": [0.23, 0.97, 3.87], "F 95": [0.87, -1.26, 0.91], "F 96": [-2.46, 1.06, 3.69], "H 97": [-0.88, 2.94, -0.82], "H 98": [-0.29, 1.12, -0.05], "F 100": [0.15, -0.21, 0.17]}}, "run_times": ["r²SCAN relaxation in VASP (101 atoms): 622 s on 32 vCPUs (Intel Xeon).", "single point in VASP (r²SCAN), 9 runs (96 to 101 atoms): 66 to 2,356 s each on 32 vCPUs (AMD EPYC, Intel Xeon).", "single points of a free atom or molecule in VASP, in several spin states (r²SCAN), 6 runs (2 to 5 atoms): 123 to 463 s each on 16 vCPUs (AMD EPYC, Intel Xeon).", "a leg of a r²SCAN trajectory in VASP, 14 runs (101 atoms): 251 to 4,913 s each on 32 vCPUs (AMD EPYC, Intel Xeon).", "single points in VASP (r²SCAN, r²SCAN+rVV10, PBEsol, RPBE), 2 runs (99 to 101 atoms): 225 to 802 s each on 32 vCPUs (AMD EPYC, Intel Xeon).", "single points of a free atom or molecule in VASP, in several spin states (r²SCAN, r²SCAN+rVV10, PBEsol, RPBE) (2 atoms): 171 s on 16 vCPUs (AMD EPYC).", "r²SCAN single point in VASP, with Bader's charges by critic2 (101 atoms): 176 s on 32 vCPUs (AMD EPYC).", "single points in VASP (r²SCAN, HSE06), 2 runs (99 to 101 atoms): 927 to 3,106 s each on 32 vCPUs (AMD EPYC).", "single points of a free atom or molecule in VASP, in several spin states (r²SCAN, HSE06) (2 atoms): 162 s on 16 vCPUs (AMD EPYC)."]}